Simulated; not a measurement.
{"formula": "LiBaUTe3", "space_group": "Cmcm", "property": "Bader charges", "method": {"name": "r²SCAN+rVV10, with Bader's analysis of the density", "program": "our DFT code", "known_error": "In our tests on over 100 crystals, our DFT code's and VASP's mean charges of an element differed by 0.01 e in the median, and by about 0.3 e at most, in perchlorates, where our DFT code's match a calculation with all the electrons."}, "notes": ["Sites are numbered by element in the order of the structure's list, and are given only where an element's atoms differ by 0.05 e or more.", "A Bader charge is not an oxidation state: in a salt it's usually smaller, and in an alloy it also counts how the atoms share the space.", "Our own script averages the atoms' charges, and gives any maximum of the density on a bond between two like atoms of a non-metal or metalloid to those atoms.", "Electrons between the atoms, as in an electride, count as an atom's unless the density has a maximum there.", "The values leave out spin–orbit coupling.", "The remaining notes are on the crystal's structure and ground state.", "A partly filled 5f shell has several states in r²SCAN, and a calculation can end in one that is up to 0.1 eV per atom above the lowest, with another gap and another ranking of the magnetic orders. In our tests, r²SCAN's volumes for metals with moments on uranium ran from 4% too small to 7% too large.", "DFT can miss strong correlation in the 5f bands of uranium, so the real states at the Fermi level may be quite different.", "r²SCAN+rVV10 can give a metal moments that are too large, or that the real one lacks, and can choose the wrong order."], "caution": "The crystal's structure or ground state is in some doubt; see the notes after the results.", "structure": {"cell": {"a": 4.599, "b": 14.899, "c": 11.704}, "sites": [["Li", "4c", 0, 0.4727, 0.25], ["Ba", "4c", 0, 0.7506, 0.25], ["U", "4a", 0, 0, 0], ["Te", "4c", 0, 0.0759, 0.25], ["Te", "8f", 0, 0.3611, 0.0623]], "relaxed_in": "r²SCAN+rVV10", "starting_structure": "a calculated one from the Open Quantum Materials Database"}, "values": {"mean_charges_e": {"Li": 0.87, "Ba": 1.43, "U": 1.69, "Te": -1.33}, "charges_of_unlike_sites_e": {"Te1": -1.37, "Te2": -1.31}, "mean_basin_volumes_Å3": {"Li": 3.8, "Ba": 29.2, "U": 24.4, "Te": 47.7}}, "ground_state": {"method": "r²SCAN+rVV10", "program": "our DFT code", "energy_above_hull_meV_per_atom": 0, "magnetic_order": "ferromagnetic", "kind_of_order_is_decided_in_this_method": false}, "notes_on_the_results": {"notes": ["The remaining notes are on the crystal's structure and ground state.", "The ground state's moments on uranium are the spins alone, without the orbital moments that spin–orbit coupling brings. The real moments on uranium, and their order, may be quite different, and in many such metals they vanish.", "The magnetic order is undecided, since the lowest states are too close to rank with confidence.", "The ground state's bands, in r²SCAN+rVV10, touch or overlap only slightly, and that functional can close a real gap.", "Spin–orbit coupling takes the ground state's density of states at the Fermi level from 0.04 to 0.00 per eV per atom."]}, "run_times": {"this_property": ["Our DFT code, r²SCAN+rVV10 single point with Bader charges (12 atoms, 320 k-points, spin-polarised): 4.4 min on 16 vCPUs (Intel Xeon)."]}}